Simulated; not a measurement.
{"material": "amorphous Ta₅₅Hf₄₅ oxide", "nominal_atomic_percent": {"Hf": 13.74, "O": 69.47, "Ta": 16.79}, "how_its_cells_were_made": "The learned potential PET-MAD-S 1.6 cooled 6 melts of about 99 atoms (starting temperature 4400 to 4500 K) at 97 to 99 K/ps, with its pressure corrected to DFT's, to 45% of their starting temperature, and then to 300 K in a few ps. VASP, in r²SCAN+rVV10 without spin, then relaxed each glass's atoms and volume at 0 K. Springs kept the hot anions from pairing. So fast a quench leaves more disorder than a real glass has, and the composition may really crystallise or unmix.", "cell": "Number 3 of 6. One cell's values scatter about the glass's.", "atoms_in_the_cell": {"Hf": 14, "O": 68, "Ta": 16}, "structure": {"method": "A learned potential's quench, last relaxed in r²SCAN+rVV10 by our DFT code.", "cubic_cell_side_angstrom": 10.947, "positions_angstrom": {"Hf": [[3.06, 4.4, 8.66], [10.8, 4.33, 6.93], [6.64, 0.46, 3.63], [4.05, 10.52, 1.13], [7.34, 0.22, 0.62], [9.6, 1.05, 6.38], [9.38, 8.1, 10.34], [4.76, 7.95, 9.3], [8.2, 4.95, 1.57], [9.7, 1.29, 2.6], [0.38, 4.82, 3.21], [6.58, 7.93, 1.06], [6.06, 4.82, 9.51], [5.33, 5.36, 3.33]], "O": [[8.36, 10.84, 2.47], [5.02, 4.02, 7.65], [1.11, 7.92, 6.91], [0.38, 8.94, 3.78], [7.8, 8.3, 2.78], [6.84, 3.09, 5.72], [5.93, 10.16, 2.05], [2.75, 9.82, 2.75], [5.92, 9.58, 8.7], [6.67, 1.78, 1.88], [9.07, 1.44, 0.49], [2.38, 10.55, 0.08], [5.76, 6.93, 4.45], [2.04, 3.83, 3.35], [7.36, 3.16, 9.04], [2.11, 1.3, 3.56], [10.71, 6.67, 9.75], [2.73, 8.34, 9.25], [6.44, 7.66, 6.84], [5.33, 0.8, 10.89], [4.5, 3.79, 2.2], [9.55, 3.39, 2.8], [4.76, 8.74, 0.26], [10.62, 0.66, 4.43], [6.17, 6.84, 10.25], [4.13, 8.66, 7.15], [3.8, 6.56, 2.58], [9.42, 6.1, 3.02], [1.78, 8.03, 1.27], [3.87, 1.54, 1.84], [4.29, 6.0, 8.91], [1.19, 6.53, 3.76], [7.17, 4.24, 3.32], [9.29, 3.99, 0.05], [5.16, 1.63, 4.23], [3.23, 2.23, 5.65], [2.84, 2.42, 8.34], [9.73, 1.34, 8.4], [7.87, 5.37, 5.53], [9.97, 6.22, 6.97], [7.77, 9.25, 0.02], [0.57, 2.15, 6.62], [3.44, 8.24, 4.67], [0.22, 5.22, 1.29], [10.86, 9.49, 10.13], [1.77, 4.49, 10.16], [8.93, 8.19, 8.18], [8.32, 1.64, 4.32], [0.3, 0.08, 1.98], [4.5, 3.54, 10.21], [9.15, 3.02, 6.45], [8.45, 6.66, 0.47], [10.36, 4.41, 4.93], [6.47, 6.14, 1.9], [4.48, 4.11, 4.74], [9.2, 8.09, 5.23], [1.73, 4.77, 7.24], [5.19, 1.2, 7.27], [10.53, 10.18, 6.79], [7.57, 0.75, 9.59], [6.65, 4.03, 0.45], [10.15, 8.47, 1.41], [7.58, 5.57, 8.39], [2.11, 10.85, 8.26], [10.31, 3.82, 8.86], [7.82, 0.09, 6.77], [6.01, 9.89, 4.86], [2.14, 10.55, 5.75]], "Ta": [[2.18, 1.38, 7.01], [1.32, 10.62, 4.03], [8.93, 2.45, 9.66], [7.98, 6.53, 6.94], [6.56, 0.21, 8.1], [3.48, 2.6, 3.55], [8.46, 3.67, 4.67], [5.22, 2.65, 0.8], [10.23, 8.37, 6.77], [0.9, 9.64, 0.75], [0.01, 4.98, 10.41], [5.2, 8.35, 5.47], [2.47, 7.7, 3.07], [2.37, 9.11, 7.63], [9.52, 7.95, 3.17], [5.13, 2.89, 6.18]]}}, "density": {"method": "The volume that VASP's r²SCAN+rVV10 gave after the learned potential's quench.", "known_error": "It was 4% from the measured density (root mean square) in 45 oxide glasses and dense films.", "g_per_cm3": 8.2}, "thermal_conductivity": {"method": "Calculated by the harmonic theory of Allen and Feldman, in r²SCAN+rVV10 without spin, by our plane-wave PAW DFT code. That relaxed the cell's atoms again at its volume, to 0.003 eV/Å, and found its force constants by perturbation theory, at 500 eV and Γ. They were interpolated to 4×4×4 wavevectors, with the long-ranged forces of the Born charges. A mode's diffusivity sums its couplings to the others by the heat flux, and we gave that sum's delta function a Gaussian's standard deviation of 1.1 meV, which is four spacings of the lower half of the modes. The modes have Bose–Einstein statistics, and the structure is frozen at every temperature. Anharmonicity, the long free paths of sound waves, any electrons' heat and a film's interfaces are left out.", "known_error": "It usually reads low, and it failed its check on films. For about 55 bulk oxide glasses at room temperature, it gave a median 0.8 of the measured value, and 0.65 to 1.1 for eight in ten. About a quarter of those were measured as diffusivities, which we multiplied by our own heat capacities. For 19 oxide and nitride films the median was 0.8 too, but that range was 0.5 to 1.6, and it predicted the changes between one laboratory's films no better than assuming none. In–Zn and In–Ga–Zn oxides read 0.45 to 0.75, and no oxide of Hf or Zr could be checked. Other temperatures are nearly unchecked, and the cold values can be much lower still, as Si₃N₄'s was at 100 K.", "at_300_k_w_per_m_k": 0.704, "along_x_y_and_z_at_300_k_w_per_m_k": [0.686, 0.768, 0.657], "by_temperature_w_per_m_k": {"100 K": 0.366, "150 K": 0.49, "200 K": 0.583, "250 K": 0.652, "300 K": 0.704, "400 K": 0.772, "500 K": 0.812, "600 K": 0.836}}, "dielectric_response": {"method": "Perturbation theory in r²SCAN+rVV10 by our DFT code, on a shifted 2×2×2 mesh, with the ions' part from the harmonic modes at Γ. One soft mode can dominate that part in a cell.", "known_error": "These weren't themselves checked against measurements. In 356 oxide cells both constants were a median 2% above those of a method in VASP, whose static constant erred by about 25% against measured oxides. That one was 1.6 to 1.8 times too high for five of nine films with much La or Zr, and only 0.4 to 0.6 of the four highest measured constants, those of Nb₂O₅, SrTa₂O₆, LaLuO₃ and a bismuth borate.", "electronic_dielectric_constant": 4.21, "static_dielectric_constant": 17.5, "mean_born_charges_e": {"Hf": 5.35, "O": -2.43, "Ta": 5.66}}, "run_times": ["r²SCAN+rVV10 relaxation, perturbation theory with a field and Allen–Feldman sums in our DFT code (98 atoms): 696 s on 16 vCPUs (AMD EPYC)."]}